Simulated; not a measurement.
{"formula": "CaAgCrF6", "space_group": "P-31c", "property": "band gap and magnetic moments under pressure", "method": {"name": "r²SCAN+U (U = 1 eV on Cr), from cells of slightly less and more volume with the shape and atoms relaxed, at 0 K", "program": "dft", "known_error": "In our tests of r²SCAN on nine mostly stiff crystals without moments, the gap's dE/d ln V was on average 1.0 eV from the measured one and its dE/dP 7 meV per GPa, though a soft crystal's error per GPa can be many times that, and those tests say nothing of a magnet's slopes."}, "notes": ["The remaining notes are on the crystal's structure and ground state.", "In our tests on five chlorides and bromides, the gap in r²SCAN with a U was up to 1.5 eV too narrow. We have tested no fluoride, whose gap may be several eV too narrow.", "r²SCAN+U can choose the wrong magnetic order, or give one to a crystal that really has none."], "caution": "The crystal's structure or ground state is in some doubt; see the notes after the results.", "values": {"gap_slope_with_pressure_meV_per_GPa": -54.2, "gap_slope_with_log_volume_eV": 2.02, "least_direct_gap_slope_with_log_volume_eV": 2.16, "log_moment_slope_with_log_volume": 0.02, "hydrostatic_bulk_modulus_GPa": 37.2}, "structure": {"cell": {"a": 5.682, "c": 9.343}, "sites": [["Ag", "2b", 0, 0, 0], ["Ca", "2c", "1/3", "2/3", 0.25], ["Cr", "2d", "2/3", "1/3", 0.25], ["F", "12i", 0.0453, 0.3896, 0.6376]], "relaxed_in": "r²SCAN+U (U = 1 eV on Cr)", "starting_structure": "a calculated one from the Alexandria database"}, "ground_state": {"method": "r²SCAN+U", "program": "dft", "energy_above_hull_meV_per_atom": 50, "band_gap_eV": 3.32, "magnetic_order": "ferromagnetic", "kind_of_order_is_decided_in_this_method": false}, "notes_on_the_results": {"notes": ["With 2% less and more volume (steps of 0.02 in ln V), and the shape and atoms relaxed, in the same magnetic order, the pressure changes by +0.78 and −0.71 GPa, which is a bulk modulus of 37.2 GPa. Each 1% of volume changes a by 0.00% and c by 1.00%.", "The r²SCAN+U gap changes by −38 meV when squeezed and by +43 meV when stretched, so dE/d ln V is 2.02 eV and dE/dP is −54.2 meV per GPa.", "The least direct gap changes by −40 meV when squeezed and by +46 meV when stretched, so its dE/d ln V is 2.16 eV and its dE/dP is −58.1 meV per GPa.", "The integral of the spin density's size, which is 0.35 μB per atom, changes by −0.03% when squeezed and by +0.03% when stretched, so d ln m/d ln V is 0.02. The net moment doesn't change.", "The remaining notes are on the crystal's structure and ground state.", "The magnetic order is undecided, since the lowest states are too close to rank with confidence.", "The gap depends on the order: in r²SCAN+U and on the same k-points, another state, with opposed spins and no net moment, has a gap that is 0.22 eV wider."]}, "run_times": {"this_property": ["r²SCAN+U relaxation in a fixed cell, 5 runs (18 atoms, 196 k-points, spin-polarised): from 12 s (1 step) to 27 s (4 steps) on 16 vCPUs (AMD EPYC), summing to 91 s.", "r²SCAN+U single point with band energies, 3 runs (18 atoms, 196 k-points, spin-polarised): from 15 s (bands at 36 k-points) to 20 s (bands at 34 k-points) on 16 vCPUs (AMD EPYC), summing to 50 s.", "Together these used 38 vCPU-minutes."]}}